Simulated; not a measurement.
{"formula": "CeNiIn", "space_group": "P-62m", "property": "Bader charges", "method": {"name": "r²SCAN, with Bader's analysis of the density", "program": "our DFT code", "known_error": "In our tests on over 100 crystals, our DFT code's and VASP's mean charges of an element differed by 0.01 e in the median, and by about 0.3 e at most, in perchlorates, where our DFT code's match a calculation with all the electrons."}, "notes": ["Sites are numbered by element in the order of the structure's list, and are given only where an element's atoms differ by 0.05 e or more.", "A Bader charge is not an oxidation state: in a salt it's usually smaller, and in an alloy it also counts how the atoms share the space.", "Our own script averages the atoms' charges, and gives any maximum of the density on a bond between two like atoms of a non-metal or metalloid to those atoms.", "Electrons between the atoms, as in an electride, count as an atom's unless the density has a maximum there.", "The remaining notes are on the crystal's structure and ground state.", "r²SCAN leaves the 4f electron of trivalent Ce at the Fermi level, which can make an insulator a metal. A partly filled 4f shell has several states in r²SCAN, and a calculation can end in one that is up to 0.1 eV per atom above the lowest."], "caution": "The crystal's structure or ground state is in some doubt; see the notes after the results.", "structure": {"cell": {"a": 7.491, "c": 3.922}, "sites": [["Ce", "3f", 0.4171, 0, 0], ["Ni", "1a", 0, 0, 0], ["Ni", "2d", "1/3", "2/3", 0.5], ["In", "3g", 0.7548, 0, 0.5]], "relaxed_in": "r²SCAN", "starting_structure": "a calculated one from the Materials Project"}, "values": {"mean_charges_e": {"Ce": 1.29, "Ni": -0.96, "In": -0.33}, "charges_of_unlike_sites_e": {"Ni1": -0.78, "Ni2": -1.05}, "mean_basin_volumes_Å3": {"Ce": 21.5, "Ni": 19.0, "In": 23.0}}, "ground_state": {"method": "r²SCAN", "program": "our DFT code", "energy_above_hull_meV_per_atom": 0, "magnetic_order": "antiferromagnetic", "kind_of_order_is_decided_in_this_method": false}, "notes_on_the_results": {"notes": ["The remaining notes are on the crystal's structure and ground state.", "The magnetic order is undecided, since the lowest states are too close to rank with confidence. Only some starts reach its moments, and DFT often gives such a metal moments that the real one lacks, so this one's may not be real.", "In its magnetic order, a distortion shifts atoms by up to 0.03 Å, which is averaged out in the structure that is given."]}, "run_times": {"this_property": ["Our DFT code, r²SCAN single point with Bader charges (18 atoms, 288 k-points, spin-polarised): 33 min on 16 vCPUs (AMD EPYC)."]}}